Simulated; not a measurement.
{"formula": "K2(OH)Br", "space_group": "P2_1/m", "property": "self-trapping of a carrier as a small polaron", "of": {"carrier": "electron"}, "method": {"name": "r²SCAN supercell at one k-point, searched from several distortions in PBEsol, with the carrier's self-interaction avoided by taking its energy from an orbital of the distorted, neutral cell and its forces from a run with a twentieth of it", "program": "VASP 6.6.1, with our DFT code for the permittivities", "known_error": "In 34 cases in oxides and halides, of which only three were free holes, it agreed with measurement on whether a carrier traps itself."}, "notes": ["A starting distortion around a single atom was calculated for K, and for no other element.", "Only a few of the crystal's bonds and sites were distorted, so a trap elsewhere isn't ruled out.", "The remaining notes are on the crystal's structure and ground state.", "The gap in r²SCAN is typically 20 to 30% too narrow, by our tests."], "structure": {"cell": {"a": 6.71, "b": 4.248, "c": 8.47, "beta": 108.15}, "sites": [["K", "2e", 0.205, 0.25, 0.3818], ["K", "2e", 0.2098, 0.25, 0.966], ["O", "2e", 0.8135, 0.25, 0.8281], ["H", "2e", 0.6622, 0.25, 0.7887], ["Br", "2e", 0.6784, 0.25, 0.3]], "relaxed_in": "r²SCAN", "starting_structure": "a calculated one from the Materials Project"}, "values": {"trapping_energy_eV": 0.0}, "ground_state": {"method": "r²SCAN", "program": "our DFT code", "energy_above_hull_meV_per_atom": 3, "magnetic_order": "none"}, "notes_on_the_results": {"notes": ["The supercell has 50 atoms, and its images lie 10.0 Å apart. In that cell, at one mean-value k-point, away from Γ, VASP relaxed three starting distortions with PBEsol, in which none bound the electron, and then the likeliest of them with r²SCAN. In r²SCAN, at that k-point, the undistorted cell's lowest empty orbital is 69% on K, 18% on Br and 11% on O, counting only what lies within spheres about the atoms, which would miss much of it if it is s-like.", "No self-trapped electron was found. From the likeliest starting structure it spread too far to count as localised in both functionals, even when the forces that it exerts on the atoms were artificially increased. So the trapping energy is given as 0. A large polaron, wider than the cell, isn't ruled out."]}, "run_times": {"this_property": ["Our DFT code, r²SCAN single point (10 atoms, 36 k-points): 10 s on 4 vCPUs (Intel Xeon).", "Our DFT code, r²SCAN DFPT Γ-point phonons, permittivity and Born charges with their ground state (10 atoms, 36 k-points, further k-points of its own for the field's response): 19 s on 16 vCPUs (AMD EPYC)."]}}